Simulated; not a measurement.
{"formula": "PbS", "space_group": "Fm-3m", "property": "relaxed structure and ground state", "method": {"name": "SCAN", "program": "VASP 6.6.1", "in_general": "The crystal is relaxed with density functional theory in VASP, a plane-wave PAW code, using SCAN, a meta-GGA functional, with spin. DFT starts from a learned potential's guess (PET-MAD or PET-OMat) where that lies near the starting structure, and from the starting structure too where the guess goes far. A few collinear magnetic orders are tried wherever a moment survives, and the relaxation keeps the starting symmetry unless such an order lowers it. All this is at 0 K, for perfectly ordered crystals, without zero-point energy, spin–orbit coupling, a Hubbard U or long-range dispersion forces. VASP gives the energies, forces and stresses, and our own optimiser moves the atoms and the cell, with the stress corrected for the finite cutoff.", "caveats": ["Spin–orbit coupling, which is left out, may narrow or close this gap. In our tests on 186 insulators with lead, pooled over methods from PBE and r²SCAN to hybrids and G₀W₀, it took 0.3 eV off the gap in the median, and up to 1.4."]}, "values": {"volume_Å3_per_atom": 26.4, "density_g_per_cm3": 7.52, "formation_energy_eV_per_atom": -0.578, "band_gap_eV": 0.65, "least_direct_gap_eV": 0.65, "magnetic_order": "none"}, "structure": {"cell": {"a": 5.955}, "sites": [["Pb", "4a", 0, 0, 0], ["S", "4b", 0.5, 0.5, 0.5]], "relaxed_in": "SCAN", "starting_structure": "a measured one from the Crystallography Open Database", "before_relaxation": {"space_group": "Fm-3m", "cell": {"a": 5.93}, "sites": [["Pb", "4a", 0, 0, 0], ["S", "4b", 0.5, 0.5, 0.5]]}}, "measured": ["Measured at 250 K: a = 5.930 Å (Noda et al., Acta Crystallographica C, 1987; COD 9013402). The relaxed volume is 1.3% larger."], "notes_on_the_results": {"notes": ["Relaxed PbS: space group Fm-3m, 2 atoms in the primitive cell, 26.40 Å³ per atom, 7.52 g/cm³", "Neighbours: Pb has 6 S at 2.98 Å [PbS₆ octahedron]. S has 6 Pb at 2.98 Å.", "Formation energy: −0.578 eV per atom, from fcc Pb (space group Fm-3m) and orthorhombic S₈ (space group Fddd).", "Magnetism: no moments survive from a start with parallel spins.", "Band gap (SCAN): 0.65 eV, direct, at L. Spin–orbit coupling, which is left out, may narrow or close this gap. In our tests on 186 insulators with lead, pooled over methods from PBE and r²SCAN to hybrids and G₀W₀, it took 0.3 eV off the gap in the median, and up to 1.4."]}, "run_times": {"this_calculation": ["VASP, SCAN single point (2 atoms, 5×5×5 k-mesh, spin-polarised, light settings): 20 s on 4 vCPUs (Intel Xeon).", "The learned potential PET-OMat, finite-difference Hessian to precondition DFT's relaxation, 2 runs (2 atoms): 8 to 9 s each on 4 vCPUs (AMD EPYC).", "VASP, SCAN relaxation, 2 runs (2 atoms, 3 steps): 43 s (5×5×5 k-mesh) and 73 s (7×7×7 k-mesh) on 4 vCPUs.", "VASP, SCAN single point with band energies (2 atoms, 6×6×6 k-mesh, bands at 49 k-points): 57 s on 4 vCPUs (Intel Xeon).", "Together these used 14 vCPU-minutes."]}}